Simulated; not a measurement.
{"formula": "BaLa2F8", "space_group": "P4/mmm", "property": "Bader charges", "method": {"name": "r²SCAN, with Bader's analysis of the density", "program": "our DFT code", "known_error": "In our tests on over 100 crystals, our DFT code's and VASP's mean charges of an element differed by 0.01 e in the median, and by about 0.3 e at most, in perchlorates, where our DFT code's match a calculation with all the electrons."}, "notes": ["A Bader charge is not an oxidation state: in a salt it's usually smaller, and in an alloy it also counts how the atoms share the space.", "Our own script averages the atoms' charges, and gives any maximum of the density on a bond between two like atoms of a non-metal or metalloid to those atoms.", "The remaining notes are on the crystal's structure and ground state.", "The gap of a halide in r²SCAN is typically 25 to 35% too narrow, by our tests."], "caution": "The crystal's structure or ground state is in some doubt; see the notes after the results.", "structure": {"cell": {"a": 5.757, "c": 6.302}, "sites": [["Ba", "1a", 0, 0, 0], ["La", "2e", 0, 0.5, 0.5], ["F", "8r", 0.2419, 0.2419, 0.288]], "relaxed_in": "r²SCAN", "starting_structure": "a calculated one from the Alexandria database"}, "values": {"mean_charges_e": {"Ba": 1.75, "La": 2.38, "F": -0.81}, "mean_basin_volumes_Å3": {"Ba": 24.7, "La": 18.2, "F": 16.1}}, "ground_state": {"method": "r²SCAN", "program": "our DFT code", "energy_above_hull_meV_per_atom": 102, "magnetic_order": "none"}, "notes_on_the_results": {"notes": ["The basins leave out 9% of the cell, where the density is under 0.001 electrons per bohr³.", "The remaining notes are on the crystal's structure and ground state.", "Another structure of this formula, one built by analogy with a form of BaY₂F₈, in space group C2/m, lies 64 meV per atom below the crystal."]}, "run_times": {"this_property": ["Our DFT code, r²SCAN single point with Bader charges (11 atoms, 192 k-points): 13 s on 4 vCPUs (Intel Xeon)."]}}